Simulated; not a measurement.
{"stack_from_the_bottom_up": "Mo(110) | WSi2(110)", "subject": "The electrical resistance and the adhesion of a clean, sharp join of two conductors, as at the floor of a via in a chip's wiring.", "series": ["Sharp joins with Mo(110) (what changes is the other conductor, and with it the match of the lattices)", "Sharp joins with WSi2(110) (what changes is the other conductor, and with it the match of the lattices)"], "method": {"structure": "Plane-wave PAW r²SCAN in our DFT code, at 0 K, with a smooth cutoff centred on 450 eV and no spin–orbit coupling. The slab has 110 atoms and 71 Å², with vacuum beyond it and a dipole correction. Its crystals share one plane lattice, at which each bulk was relaxed along the normal. Each lead's outer planes keep that bulk's spacing, and the upper ones move as one block. The rest was relaxed with 12 k-points in the plane and 0.2 eV of Gaussian smearing, without spin.", "search": "The learned potentials PET-MAD-XS and PET-MAD proposed forms, in 720 relaxations and short anneals. Those varied each crystal's translation and twin, and the number of each lead's atoms at its face (by whole formula units), which come from or go to its bulk. The first, independent searches ended 0.00 and 0.03 J/m² over PET-MAD's lowest, and others went on from their forms, so a lower one may well exist. r²SCAN relaxed 2 forms, and the lowest that kept both leads' crystals whole is given. The faces, their terminations and orientation, and the repeat were chosen, and not searched. The interfaces were kept sharp, so mixing and reaction weren't tried.", "resistance": "Landauer transmission at zero bias between two semi-infinite perfect crystals, from plane-wave PAW DFT in our DFT code, in r²SCAN, PBEsol, LAK (the meta-GGA of Lebeda, Aschebrock and Kümmel) and PBEsol+SOC (with spin–orbit coupling), all on one structure. The junction's potential comes from a slab of 220 atoms, with about 15 Å or more of each crystal, k-points that span 38 Å or more, a Gaussian smearing of 0.1 eV and no search for lower electronic states. Each crystal's potential comes from a bulk run of its own. The plane waves fade out smoothly around 450 eV in r²SCAN, 330 eV in PBEsol, 570 eV in LAK and 330 eV in PBEsol+SOC. The conductance per area, G, is averaged over the electrons' energies at 300 K, with the atoms at rest, and is summed over 68 inequivalent k-points in r²SCAN, on a fixed mesh of 22×6. With G₁ and G₂ the perfect crystals' ballistic conductances, the specific resistance is 1/G − (1/G₁ + 1/G₂)/2, a formula that takes the arriving electrons' directions to be randomised. 1 fΩ m² is 10⁻¹⁵ Ω m².", "adhesion": "The work of adhesion parts two materials. A bare lead is left with a perfect, pure face, for which any atoms come from or go to its bulk. Each half keeps the stack's plane lattice, and was shaken and relaxed by r²SCAN, with no search for reconstructions. The energies are single points with 26 k-points and 0.15 eV of smearing, extrapolated to none, each with a search for lower electronic states, which tries other magnetic orders in r²SCAN only. PBEsol and RPBE use r²SCAN's structures, scaled evenly to their own mean volume of the two leads."}, "checks_and_errors": {"resistance": "This method missed its lab check. On sharp joins of 27 pairs of elemental metals, the main method differed from the resistances measured in cold, mostly sputtered multilayers by a factor of 1.8 on average, with 16 too high, and several off by over threefold. A magnet counted by a quarter of the sum of its two spins' resistances. Without the 4 pairs that mix most in those samples the mean factor was 1.6. Where two pairs' measurements differ by over 75%, it ordered them rightly 83% of the time. Through a layer of h-BN it was many orders of magnitude under the one measurement, whose transferred sheet may not have been in clean contact. We found no usable measurement for a conducting liner, a residue or a compound's join. As a second code, SIESTA with TBtrans repeated 88 of our smaller junctions in PBEsol, on the same structures and by the same formula. Of those, 53 had a liner or residue, and 81 were drawn at random. It gave no result on 2 more. It hadn't finished 2 more. Our DFT code's whole resistance differed from SIESTA's by a median 1.9%, and by at most 17%.", "adhesion": "Works of adhesion missed our lab check, on 12 similar pairs, nearly all with Cu. Clean cells at 0 K differed from the measurements, most of which were made hot, by 99% of their size on average (10 too high).", "our_tests_of_these_stacks": "In 12 stacks, longer leads with refined k-points moved the resistance by under 4%, but by 9% through graphene. In eight, denser k-points moved the work by under 1%. Relaxing 4 Å more of each lead moved the work by up to 3%, and the resistance by up to 4% in six joins and by 5, 9 and 21% through three crystalline films. In 12 joins drawn at random, a search of twice the effort from another seed found a form over 0.01 J/m² lower once, by 0.02 J/m². Another orientation can change both values far more. ", "limits": "A real join is often rough, mixed or contaminated. A small repeat has no widely spaced misfit dislocations, and fixes the crystals' orientation and strain."}, "layers_in_r²SCAN": {"lower Mo": {"crystal": "bcc", "surface_cells": 10, "principal_strains_in_the_plane_percent": [0.7, -0.2], "strain_along_the_normal_percent": -0.3}, "upper WSi2": {"crystal": "C11b", "surface_cells": 4, "principal_strains_in_the_plane_percent": [0.2, -0.7], "strain_along_the_normal_percent": 0.1, "least_angle_between_its_closest_rows_and_those_of_the_crystal_below_deg": 5}, "atoms_added_to_the_lower_and_the_upper_lead's_perfect_face": [0, 0]}, "resistance": {"by_method": {"r²SCAN": {"specific_resistance_fOhm_m2": 8.75, "conductance_per_fOhm_m2": 0.07712, "perfect_crystal's_ballistic_conductance_per_fOhm_m2": {"lower Mo": 1.16, "upper WSi2": 0.132}, "percent_of_channels_reflected": {"lower Mo": 93.3, "upper WSi2": 41.7}, "percent_that_must_reflect_for_want_of_a_channel_at_the_same_wavevector_of_this_cell": {"lower Mo": 89.0, "upper WSi2": 0.0}, "change_in_the_resistance_on_every_other_k_point_percent": 4.6}, "PBEsol": {"specific_resistance_fOhm_m2": 8.29, "conductance_per_fOhm_m2": 0.08096, "perfect_crystal's_ballistic_conductance_per_fOhm_m2": {"lower Mo": 1.2, "upper WSi2": 0.137}, "percent_of_channels_reflected": {"lower Mo": 93.3, "upper WSi2": 41.0}, "percent_that_must_reflect_for_want_of_a_channel_at_the_same_wavevector_of_this_cell": {"lower Mo": 89.0, "upper WSi2": 0.0}, "change_in_the_resistance_on_every_other_k_point_percent": 4.5}, "LAK": {"specific_resistance_fOhm_m2": 9.23, "conductance_per_fOhm_m2": 0.07409, "perfect_crystal's_ballistic_conductance_per_fOhm_m2": {"lower Mo": 1.11, "upper WSi2": 0.131}, "percent_of_channels_reflected": {"lower Mo": 93.3, "upper WSi2": 43.4}, "percent_that_must_reflect_for_want_of_a_channel_at_the_same_wavevector_of_this_cell": {"lower Mo": 88.0, "upper WSi2": 0.0}, "change_in_the_resistance_on_every_other_k_point_percent": 4.1}, "PBEsol+SOC": {"specific_resistance_fOhm_m2": 8.59, "conductance_per_fOhm_m2": 0.07826, "perfect_crystal's_ballistic_conductance_per_fOhm_m2": {"lower Mo": 1.19, "upper WSi2": 0.133}, "percent_of_channels_reflected": {"lower Mo": 93.4, "upper WSi2": 41.1}, "percent_that_must_reflect_for_want_of_a_channel_at_the_same_wavevector_of_this_cell": {"lower Mo": 89.0, "upper WSi2": 1.0}, "change_in_the_resistance_on_every_other_k_point_percent": 4.9}}, "range_across_methods_as_percent_of_their_mean": 10.7, "what_it_adds_to_a_via_of_10_by_10_nm_in_r²SCAN_ohm": 87.5, "specific_resistance_if_the_join_scattered_every_electron_at_random_from_r²SCAN's_leads_fOhm_m2": 4.21}, "adhesion": {"lower Mo | upper WSi2": {"work_of_adhesion_J_m2": {"r²SCAN": 4.48, "PBEsol": 4.75, "RPBE": 3.92}, "work_functions_of_the_parted_faces_in_r²SCAN_eV": {"lower half": 4.52, "upper half": 4.24}}}, "with_copper_for_comparison": {"Cu(111) | Mo(110)": {"specific_resistance_fOhm_m2": {"r²SCAN": 1.46, "PBEsol": 1.39, "LAK": 1.53}, "work_of_adhesion_J_m2": {"r²SCAN": 3.58, "PBEsol": 3.82, "RPBE": 2.85}}, "Cu(111) | WSi2(110)": {"specific_resistance_fOhm_m2": {"r²SCAN": 11.6, "PBEsol": 10.9, "LAK": 11.8, "PBEsol+SOC": 11.1}, "work_of_adhesion_J_m2": {"r²SCAN": 3.0, "PBEsol": 3.28, "RPBE": 2.36}}}, "bonds_and_charges_in_r²SCAN": {"lower Mo | upper WSi2": {"spacing_of_the_two_first_layers_A": 2.32, "their_ranges_of_heights_A": [0.18, 0.16], "pairs_of_the_two_materials": {"Mo-Si": {"shortest_A": 2.57, "within_3.07_A": {"per_nm2": 22.7, "mean_A": 2.67}}, "Mo-W": {"shortest_A": 2.7, "within_3.48_A": {"per_nm2": 19.8, "mean_A": 3.04}}}, "atoms_at_the_interface": {"lower Mo": {"Mo": {"atoms": 10, "mean_bader_charge_e": 0.12}}, "upper WSi2": {"W": {"atoms": 4, "mean_bader_charge_e": 0.01}, "Si": {"atoms": 8, "mean_bader_charge_e": -0.19}}}}, "the leads' deeper relaxed planes": {"lower Mo": {"Mo": {"atoms": 20, "mean_bader_charge_e": 0.01}}, "upper WSi2": {"W": {"atoms": 8, "mean_bader_charge_e": 0.12}, "Si": {"atoms": 16, "mean_bader_charge_e": -0.05}}}, "net_bader_charge_e_per_nm2": {"lower Mo": 1.8, "upper WSi2": -1.8}}, "notes": ["In r²SCAN, PBEsol, LAK and PBEsol+SOC: a crystal has few channels. "], "structure": {"about": "The relaxed slab. Its first 20 atoms and its next 24 are perfect crystal, which the lower and the upper lead continue.", "cell_A": [[4.4852, 0.0, 0.0], [-0.0547, 15.7278, 0.0], [0.0, 0.0, 34.0]], "atoms_A": [["Mo", -0.033, 9.437, 8.722], ["Mo", 2.215, 7.864, 8.722], ["Mo", -0.022, 6.291, 8.722], ["Mo", 2.226, 4.718, 8.722], ["Mo", -0.011, 3.146, 8.722], ["Mo", 2.237, 1.573, 8.722], ["Mo", 0.0, 0.0, 8.722], ["Mo", 2.193, 14.155, 8.722], ["Mo", -0.044, 12.582, 8.722], ["Mo", 2.204, 11.009, 8.722], ["Mo", -0.027, 7.864, 6.5], ["Mo", 2.221, 6.291, 6.5], ["Mo", -0.016, 4.718, 6.5], ["Mo", 2.232, 3.146, 6.5], ["Mo", -0.005, 1.573, 6.5], ["Mo", 2.243, 0.0, 6.5], ["Mo", -0.049, 14.155, 6.5], ["Mo", 2.199, 12.582, 6.5], ["Mo", -0.038, 11.009, 6.5], ["Mo", 2.21, 9.437, 6.5], ["W", 2.214, 8.26, 24.524], ["W", -0.042, 12.192, 24.524], ["W", 2.242, 0.396, 24.524], ["W", -0.015, 4.328, 24.524], ["Si", 2.196, 10.875, 24.524], ["Si", 4.425, 14.807, 24.524], ["Si", 2.224, 3.011, 24.524], ["Si", 4.452, 6.943, 24.524], ["Si", -0.024, 9.577, 24.524], ["Si", 2.205, 13.509, 24.524], ["Si", 0.004, 1.713, 24.524], ["Si", 2.232, 5.645, 24.524], ["W", 1.086, 10.226, 26.797], ["W", 3.315, 14.158, 26.797], ["W", 1.114, 2.362, 26.797], ["W", 3.342, 6.294, 26.797], ["Si", 1.068, 12.841, 26.797], ["Si", 3.352, 1.045, 26.797], ["Si", 1.095, 4.977, 26.797], ["Si", 3.324, 8.909, 26.797], ["Si", 3.333, 11.543, 26.797], ["Si", 1.077, 15.475, 26.797], ["Si", 3.361, 3.679, 26.797], ["Si", 1.104, 7.611, 26.797], ["Mo", -0.014, 14.152, 15.407], ["Mo", 2.263, 12.557, 15.475], ["Mo", -0.03, 11.016, 15.302], ["Mo", 2.202, 9.43, 15.302], ["Mo", 4.394, 7.889, 15.474], ["Mo", 2.186, 6.294, 15.407], ["Mo", 4.414, 4.689, 15.448], ["Mo", 2.227, 3.167, 15.292], ["Mo", 0.002, 1.551, 15.292], ["Mo", 2.3, 0.029, 15.447], ["Mo", -0.023, 12.589, 13.175], ["Mo", 2.201, 11.004, 13.147], ["Mo", -0.029, 9.442, 13.147], ["Mo", 2.195, 7.857, 13.174], ["Mo", 4.429, 6.297, 13.184], ["Mo", 2.207, 4.72, 13.166], ["Mo", -0.008, 3.14, 13.14], ["Mo", 2.237, 1.578, 13.14], ["Mo", 0.021, -0.002, 13.165], ["Mo", 2.229, 14.149, 13.184], ["Mo", -0.037, 11.01, 10.945], ["Mo", 2.209, 9.436, 10.945], ["Mo", 4.447, 7.861, 10.949], ["Mo", 2.207, 6.293, 10.944], ["Mo", 4.458, 4.722, 10.947], ["Mo", 2.23, 3.147, 10.942], ["Mo", -0.003, 1.571, 10.942], ["Mo", 2.254, -0.004, 10.947], ["Mo", -0.034, 14.153, 10.944], ["Mo", 2.21, 12.585, 10.95], ["W", 1.113, 2.362, 17.733], ["W", 3.418, 6.268, 17.812], ["W", 1.087, 10.226, 17.74], ["W", 3.24, 14.184, 17.812], ["Si", 1.194, 4.968, 17.673], ["Si", 3.349, 8.93, 17.654], ["Si", 0.977, 12.895, 17.67], ["Si", 3.331, 1.039, 17.665], ["Si", 3.381, 3.685, 17.666], ["Si", 1.196, 7.557, 17.669], ["Si", 3.311, 11.522, 17.655], ["Si", 0.979, 15.484, 17.672], ["W", -0.003, 4.321, 19.996], ["W", 2.225, 8.265, 19.982], ["W", 4.433, 12.187, 19.982], ["W", 2.23, 0.404, 19.996], ["Si", 0.003, 6.946, 19.983], ["Si", 2.2, 10.876, 19.96], ["Si", 4.416, 14.81, 19.985], ["Si", 2.231, 3.013, 19.968], ["Si", 2.242, 5.642, 19.985], ["Si", -0.027, 9.576, 19.96], ["Si", 2.17, 13.506, 19.984], ["Si", -0.004, 1.711, 19.968], ["W", 3.349, 6.297, 22.262], ["W", 1.086, 10.226, 22.256], ["W", 3.308, 14.155, 22.262], ["W", 1.114, 2.362, 22.264], ["Si", 3.332, 8.911, 22.249], ["Si", 1.065, 12.841, 22.251], ["Si", 3.353, 1.049, 22.248], ["Si", 1.104, 4.977, 22.254], ["Si", 1.108, 7.61, 22.251], ["Si", 3.326, 11.541, 22.249], ["Si", 1.068, 15.475, 22.254], ["Si", 3.36, 3.675, 22.248]]}, "run_times": ["r²SCAN relaxation of a bulk crystal, in our DFT code (1 atoms): 4 s on 8 vCPUs (AMD EPYC).", "r²SCAN relaxation of a bulk crystal, in our DFT code (3 atoms): 17 s on 16 vCPUs (AMD EPYC).", "r²SCAN relaxation of the bulk crystals on their common plane lattice, in our DFT code (3 atoms): 45 s on 16 vCPUs (AMD EPYC).", "search for the stack's forms with the learned potentials PET-MAD-XS and PET-MAD, 4 runs (110 atoms): 392 to 627 s each on 16 vCPUs (AMD EPYC, Intel Xeon).", "r²SCAN relaxation of the stack, in our DFT code, 2 runs (110 atoms): 489 to 562 s each on 16 vCPUs (AMD EPYC).", "r²SCAN single point, in our DFT code, 3 runs (50 to 110 atoms): 27 to 53 s each on one H200.", "r²SCAN relaxation of one of the parted halves, in our DFT code, 2 runs (50 to 60 atoms): 12 to 15 s each on one H200.", "PBEsol relaxation of a bulk crystal, in our DFT code (1 atoms): 6 s on 8 vCPUs (AMD EPYC).", "PBEsol relaxation of a bulk crystal, in our DFT code (3 atoms): 21 s on 16 vCPUs (AMD EPYC).", "PBEsol single point, in our DFT code, 3 runs (50 to 110 atoms): 15 to 24 s each on one H200.", "RPBE relaxation of a bulk crystal, in our DFT code (1 atoms): 6 s on 8 vCPUs (AMD EPYC).", "RPBE relaxation of a bulk crystal, in our DFT code (3 atoms): 21 s on 16 vCPUs (AMD EPYC).", "RPBE single point, in our DFT code, 3 runs (50 to 110 atoms): 13 to 31 s each on one H200.", "r²SCAN transmission in our DFT code (220 atoms): 85 s on one H200.", "PBEsol transmission in our DFT code (220 atoms): 87 s on one H200.", "LAK transmission in our DFT code (220 atoms): 104 s on one H200.", "PBEsol+SOC transmission in our DFT code (220 atoms): 344 s on one H200."]}